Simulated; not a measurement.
{"formula": "Cu0.746Pt0.254", "space_group": "Fm-3m", "property": "random alloy", "of": {"alloy": "Cu1-xPtx", "x": 0.254}, "method": {"name": "r²SCAN on a special quasirandom cell of 63 atoms, at 0 K and without the entropy of mixing", "program": "The DFT code, and icet 4.0 for the arrangement", "known_error": "In our tests on six alloys of two metals, the mixing energy missed the measured or fitted one by 17 meV per atom on average, and by 48 in Cu–Au."}, "notes": ["Neither end member was found to have moments, and the cell was calculated without spin.", "The distances are means over each shared site's 12 nearest atoms.", "The formation energy is relative to fcc Cu and fcc Pt.", "Our list of phases has no other structure of this formula, so none was compared."], "values": {"mixing_energy_meV_per_atom": -103.7, "interaction_parameter_eV_per_shared_site": -0.547, "formation_energy_eV_per_atom": -0.104, "density_g_per_cm3": 12.8, "volume_Å3_per_atom": 12.58, "volume_above_vegards_law_percent": 1.9, "mean_nearest_neighbour_distances_Å": {"Cu–Cu": 2.59, "Cu–Pt": 2.62, "Pt–Pt": 2.71}}, "structure": {"cell": {"a": 3.692}, "sites": [[{"Cu": 0.746, "Pt": 0.254}, "4a", 0, 0, 0]], "relaxed_in": "r²SCAN", "starting_structure": "one between the relaxed Cu and Pt, both begun in the structure of Cu, which is a measured one from the Crystallography Open Database"}, "ground_state": {"method": "r²SCAN", "program": "dft", "energy_above_hull_meV_per_atom": 56}, "notes_on_the_results": {"notes": ["Among measured and predicted phases the hull is of PtCu3 (P4/mmm) and PtCu (R-3m), and lies 160 meV per atom below the end members in this structure, from which the mixing energy is taken.", "The mixing energy takes the end members on the cell's own k-points, and would be −103.4 meV per atom with them on their usual meshes. In our tests on small cells of metals, the k-points left errors of up to 4 meV per atom in the mixing energy.", "The structure is the supercell's average, in Cu's symmetry, and the atoms lie up to 0.14 Å from its sites. A learned potential took the relaxation's first steps, and DFT finished it."]}, "run_times": {"this_property": ["r²SCAN single point, 12 runs: from 1 s (1 atom, 9×9×9 k-mesh, spin-polarised) to 29 s (1 atom, 9,072 k-points) on 4 vCPUs, summing to 1.8 min.", "r²SCAN single point (63 atoms, 144 k-points): 58 min on 16 vCPUs (AMD EPYC).", "r²SCAN relaxation, 6 runs (1 atom): from 2 s (13×13×13 k-mesh, 2 steps) to 6 s (24×24×24 k-mesh, 4 steps) on 4 vCPUs (Intel Xeon), summing to 26 s.", "r²SCAN relaxation (63 atoms, 4×4×4 k-mesh, 5 steps): 41 min on 16 vCPUs (AMD EPYC).", "r²SCAN single point with band energies, 2 runs (1 atom): 2 s (16×16×16 k-mesh, bands at 515 k-points) and 2 s (14×14×14 k-mesh, bands at 376 k-points) on 4 vCPUs (Intel Xeon).", "The learned potential PET-MAD, first guess at the structure, which DFT may not use (1 atom): 13 s on 4 vCPUs (AMD EPYC).", "The learned potential PET-MAD, relaxations of the shaken end members, with the choice of their supercell (63 atoms): 49 s on 4 vCPUs (AMD EPYC).", "icet and the learned potential PET-MAD, search for a special quasirandom structure, and its relaxation to start DFT from (63 atoms): 64 s on 4 vCPUs (AMD EPYC).", "Together these used 27 vCPU-hours.", "Its runs, timed or not, include those on its pure end members."]}}